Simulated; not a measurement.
{"material": "amorphous SiO₂/largely crystalline HfO₂ with an oxide layer of 75% Lu and 25% Al", "family": "dipole layers between amorphous silica and largely crystalline hafnia", "design": {"dopant": "Al", "codopant": "Lu", "share": 75}, "added_cations_1e14_per_cm2": {"Al": 1.81, "Lu": 5.44}, "method": "Learned potentials made this structure. NEP89 quenched the two films, and PET-MAD relaxed them, and then, with every mass set to 25 u, melted the middle of the stack at 5000 K, held it at 3200 K for 4.5 ps, cooled it to 1400 K in 9 ps and then to 100 K, and relaxed it. r²SCAN at 500 eV (PAW, Γ point, dipole correction) then relaxed it for up to 12 steps, towards 0.12 eV/Å. Atoms tagged 0 stayed where the potentials put them, and those tagged 2 moved as one body. The undoped stacks' and crystalline oxides' values were calculated beforehand in the DFT code, with the same PAW files. A threshold shift is the vacuum step of a blank, which is the same stack with a layer of HfO₂, less this stack's.", "check_against_measurements": "This method missed its check: for six elements, differences between mean shifts were 0.32 V off, where 0.25 was allowed and predicting no change gives 0.44. That supports a large change's direction, and not its size. The other quantities are unchecked. Measured with Al alone, in other stacks: +40 mV for each 10¹⁴/cm² (Suarez-Segovia et al., IEEE Electron Device Letters), and +0.12 V for 0.56 nm of its oxide (Zheng et al., IEEE Transactions on Electron Devices, 2022). No measured shift was compared for Lu.", "limits": "There is no silicon channel, gate metal or fixed charge, and the layer was put at the interface by hand. The potentials have no explicit long-range electrostatics. PET-MAD's energies favour large dipoles more than r²SCAN's do, so it probably exaggerates differences between layers. The slab's free faces can set its gap. The melt's height is fixed by an assumed volume for each oxide, which the added thickness mostly repeats.", "note": "This is one small glass. Its step scatters from glass to glass by 0.6 to 1.2 V, depending on the layer, so only the mean of many is a prediction. A state's shares are as the DFT code divides it among the atoms, and another division would give other shares.", "zero_of_the_shifts": "The blank only adds HfO₂ to HfO₂, which should shift nothing, yet its vacuum step lies 0.26 ± 0.05 V from that of the stack with no layer, for an unknown cause. So the zero of these shifts is unsure by about that much, and those from the blank were mostly more negative than the measured ones. This layer's mean shift is negative from the blank and positive from the stack with no layer, so the calculation doesn't show which way it moves a threshold.", "threshold_shift_of_all_cells_V": {"mean": -0.116, "standard_error": 0.075, "cells": 128, "mean_from_the_stack_with_no_layer": 0.149}, "r2SCAN": {"vacuum_step_hafnia_less_silica_eV": 0.252, "slab_gap_eV": 3.272, "highest_filled_state_shares": {"O": 0.95, "Si": 0.0, "Hf": 0.04, "Lu": 0.0, "Al": 0.0}, "lowest_empty_state_shares": {"O": 0.55, "Si": 0.17, "Hf": 0.02, "Lu": 0.25, "Al": 0.0}, "threshold_shift_V": -1.591, "largest_force_left_eV_per_angstrom": 0.156, "dopants": {"Al": {"effective_coordination_number": 3.97, "oxygen_bond_angstrom": 1.74, "share_of_its_oxygens_on_Si": 0.5, "share_of_its_oxygens_on_Hf": 0.38}, "Lu": {"effective_coordination_number": 5.26, "oxygen_bond_angstrom": 2.195, "share_of_its_oxygens_on_Si": 0.38, "share_of_its_oxygens_on_Hf": 0.66}}, "Si_O_Si_bridges": 39, "oxygens_on_one_Si": 17, "O_O_bonds": 0}, "structure_from_the_learned_potentials": {"cell_angstrom": [10.5, 10.5, 29.0], "elements": "O Si O O O O Si O O O Si O O O Si O O Si O Si O Si O O O Si O Si Si O Si Si O O O O Si O O O O O Si O O O O O Si Si Si Si O O O O O O O O Si O O Si Si Si O O Si O Si O Hf O O O Hf Hf Hf O O O Hf Hf O O O Hf Hf O O Hf O O O O Hf O O Hf Hf Hf O O O O O O Hf O Hf O O O O O Hf O Hf Hf O Hf O Hf O O O O O O Hf O Hf O O O O O Hf Hf O O O O O Lu O Al O Lu O O O O Lu O Lu Al Lu O O Lu O O", "tags": "10101111011001011011101010001011110111000010000100101010010000010110110022222221112212211212111112211222112221112121212121212121221122121211121111111111111111111111", "positions_angstrom": [[5.77, 5.822, 13.975], [9.276, 6.598, 8.843], [1.868, 0.046, 10.952], [2.996, 5.014, 5.126], [6.788, 1.653, 11.249], [0.805, 6.772, 15.87], [9.558, 5.803, 11.646], [0.159, 0.349, 12.92], [1.563, 6.036, 6.857], [8.789, 6.493, 10.362], [1.332, 1.181, 12.031], [9.256, 2.443, 7.411], [2.486, 1.594, 8.851], [9.322, 10.073, 15.193], [8.118, 1.306, 7.3], [8.984, 0.118, 10.537], [2.674, 4.074, 10.244], [5.619, 5.34, 8.397], [4.278, 1.114, 10.714], [3.069, 0.478, 9.886], [10.346, 7.046, 12.387], [3.418, 9.474, 7.38], [7.853, 8.692, 12.353], [8.483, 7.932, 8.325], [6.779, 3.587, 14.434], [4.455, 5.193, 5.829], [5.246, 6.572, 5.467], [1.819, 4.564, 6.194], [7.824, 2.583, 15.151], [4.248, 5.209, 7.487], [6.513, 8.94, 11.583], [3.685, 1.532, 14.121], [0.772, 2.39, 11.143], [2.491, 8.17, 13.915], [0.328, 7.123, 8.79], [3.371, 5.741, 12.088], [9.961, 0.856, 14.427], [5.035, 1.334, 13.205], [0.644, 3.569, 8.698], [4.739, 2.2, 7.543], [10.146, 8.079, 6.416], [4.772, 8.794, 6.804], [7.412, 6.839, 16.138], [6.522, 4.073, 7.878], [7.016, 1.912, 6.266], [3.622, 9.763, 8.983], [6.17, 6.789, 7.925], [6.549, 9.774, 10.237], [5.922, 2.996, 6.787], [5.887, 7.631, 6.552], [7.514, 0.638, 10.179], [8.675, 8.676, 6.899], [3.385, 0.248, 15.049], [8.685, 10.321, 6.948], [2.479, 1.676, 13.007], [0.257, 4.085, 6.091], [2.465, 3.141, 6.715], [8.399, 5.038, 12.409], [2.119, 8.528, 7.233], [7.323, 1.287, 8.714], [10.026, 3.853, 7.544], [3.101, 0.407, 6.647], [5.366, 3.873, 5.527], [3.975, 4.697, 11.0], [0.922, 7.451, 7.296], [5.254, 1.932, 11.713], [4.835, 3.496, 11.706], [9.201, 5.213, 7.944], [1.091, 3.72, 10.255], [5.084, 5.327, 9.936], [3.167, 1.871, 7.395], [7.318, 8.254, 6.062], [9.795, 2.374, 22.344], [8.44, 9.378, 23.805], [3.19, 5.874, 23.815], [8.44, 5.873, 23.806], [9.808, 5.873, 22.337], [7.139, 4.121, 23.444], [9.808, 9.375, 22.336], [10.096, 6.132, 20.286], [9.338, 9.266, 20.274], [8.712, 9.462, 17.882], [1.893, 7.623, 23.444], [7.145, 7.624, 23.436], [0.203, 7.693, 18.498], [8.382, 0.638, 21.854], [5.99, 2.376, 23.872], [2.584, 6.489, 16.926], [8.734, 7.419, 19.311], [3.132, 4.116, 21.863], [5.567, 3.424, 18.267], [1.885, 0.626, 23.452], [6.243, 5.858, 16.724], [4.505, 10.01, 19.776], [6.424, 7.589, 18.83], [1.597, 9.543, 16.423], [7.311, 10.152, 16.656], [0.738, 2.374, 23.874], [5.661, 4.121, 22.06], [1.696, 0.984, 16.806], [0.219, 4.176, 19.605], [4.556, 5.874, 22.342], [0.412, 4.121, 22.061], [6.0, 5.879, 23.864], [3.728, 2.782, 15.085], [7.315, 0.969, 18.661], [3.144, 7.626, 21.86], [5.66, 0.628, 22.06], [4.544, 2.375, 22.351], [0.637, 1.577, 15.238], [5.307, 1.416, 18.664], [4.748, 5.569, 20.141], [6.001, 9.372, 23.866], [1.774, 2.894, 19.623], [5.671, 7.626, 22.048], [7.966, 5.477, 19.315], [7.138, 0.627, 23.443], [3.575, 4.898, 17.569], [4.555, 9.376, 22.344], [9.866, 5.024, 16.054], [3.181, 2.377, 23.832], [1.468, 7.51, 20.058], [8.382, 4.115, 21.855], [6.174, 5.362, 18.746], [0.748, 5.877, 23.868], [9.706, 2.408, 20.16], [3.189, 9.377, 23.816], [4.327, 2.282, 20.226], [0.412, 0.628, 22.061], [3.131, 0.638, 21.865], [3.416, 4.103, 19.538], [3.331, 1.278, 17.914], [1.887, 4.121, 23.451], [8.432, 2.376, 23.823], [8.672, 3.435, 16.215], [0.422, 7.625, 22.051], [8.714, 6.854, 17.157], [8.395, 7.626, 21.85], [9.127, 0.566, 19.439], [4.754, 8.601, 18.408], [1.619, 9.402, 20.26], [0.748, 9.371, 23.867], [3.221, 5.797, 15.063], [8.234, 6.051, 14.946], [0.245, 4.871, 11.03], [1.437, 6.161, 13.769], [0.403, 0.755, 18.266], [2.909, 9.103, 15.313], [0.261, 4.614, 14.42], [4.299, 7.091, 13.403], [8.805, 1.902, 14.023], [6.987, 1.396, 15.827], [3.868, 8.053, 16.39], [3.041, 7.531, 18.682], [9.785, 9.13, 11.761], [5.451, 10.178, 17.343], [2.377, 0.766, 19.903], [7.316, 5.117, 13.728], [10.228, 8.552, 16.629], [0.369, 4.528, 17.685], [5.136, 8.487, 12.095], [4.834, 4.459, 15.595], [1.923, 5.424, 19.828], [6.973, 8.342, 15.785]]}, "structure_after_r2SCAN": {"cell_angstrom": [10.5, 10.5, 29.0], "elements": "O Si O O O O Si O O O Si O O O Si O O Si O Si O Si O O O Si O Si Si O Si Si O O O O Si O O O O O Si O O O O O Si Si Si Si O O O O O O O O Si O O Si Si Si O O Si O Si O Hf O O O Hf Hf Hf O O O Hf Hf O O O Hf Hf O O Hf O O O O Hf O O Hf Hf Hf O O O O O O Hf O Hf O O O O O Hf O Hf Hf O Hf O Hf O O O O O O Hf O Hf O O O O O Hf Hf O O O O O Lu O Al O Lu O O O O Lu O Lu Al Lu O O Lu O O", "tags": "10101111011001011011101010001011110111000010000100101010010000010110110022222221112212211212111112211222112221112121212121212121221122121211121111111111111111111111", "positions_angstrom": [[5.942, 5.52, 13.812], [9.276, 6.598, 8.843], [1.978, 0.091, 10.968], [2.996, 5.014, 5.126], [6.934, 1.688, 11.215], [1.024, 6.605, 15.511], [9.619, 5.756, 11.601], [0.327, 0.405, 12.905], [1.563, 6.036, 6.857], [8.795, 6.452, 10.348], [1.469, 1.253, 12.024], [9.256, 2.443, 7.411], [2.486, 1.594, 8.851], [9.624, 10.0, 15.151], [8.118, 1.306, 7.3], [9.091, 0.081, 10.458], [2.772, 4.085, 10.203], [5.619, 5.34, 8.397], [4.403, 1.138, 10.634], [3.147, 0.507, 9.879], [10.356, 7.022, 12.338], [3.418, 9.474, 7.38], [8.054, 8.801, 12.402], [8.483, 7.932, 8.325], [6.999, 3.403, 14.527], [4.455, 5.193, 5.829], [5.246, 6.572, 5.467], [1.819, 4.564, 6.194], [8.047, 2.477, 15.322], [4.248, 5.209, 7.487], [6.663, 8.925, 11.694], [3.849, 1.44, 14.028], [0.864, 2.439, 11.138], [2.564, 8.034, 13.647], [0.328, 7.123, 8.79], [3.5, 5.728, 12.104], [10.227, 0.839, 14.452], [5.208, 1.362, 13.134], [0.644, 3.569, 8.698], [4.739, 2.2, 7.543], [10.146, 8.079, 6.416], [4.772, 8.794, 6.804], [7.82, 6.643, 15.953], [6.522, 4.073, 7.878], [7.016, 1.912, 6.266], [3.622, 9.763, 8.983], [6.17, 6.789, 7.925], [6.621, 9.772, 10.346], [5.922, 2.996, 6.787], [5.887, 7.631, 6.552], [7.605, 0.615, 10.173], [8.675, 8.676, 6.899], [3.57, 0.047, 14.757], [8.685, 10.321, 6.948], [2.658, 1.775, 12.937], [0.257, 4.085, 6.091], [2.465, 3.141, 6.715], [8.519, 4.825, 12.255], [2.119, 8.528, 7.233], [7.323, 1.287, 8.714], [10.026, 3.853, 7.544], [3.101, 0.407, 6.647], [5.366, 3.873, 5.527], [4.064, 4.71, 11.003], [0.922, 7.451, 7.296], [5.388, 1.95, 11.637], [4.948, 3.496, 11.639], [9.201, 5.213, 7.944], [1.185, 3.748, 10.223], [5.137, 5.361, 9.929], [3.167, 1.871, 7.395], [7.318, 8.254, 6.062], [10.48, 2.104, 22.048], [9.125, 9.108, 23.508], [3.874, 5.604, 23.518], [9.124, 5.604, 23.51], [10.492, 5.603, 22.041], [7.823, 3.852, 23.147], [10.492, 9.106, 22.039], [10.732, 5.899, 19.981], [10.042, 8.98, 19.995], [9.157, 9.119, 17.746], [2.578, 7.354, 23.148], [7.83, 7.355, 23.139], [0.879, 7.374, 18.13], [9.066, 0.368, 21.558], [6.675, 2.106, 23.576], [2.708, 6.126, 16.783], [9.292, 7.179, 19.115], [3.816, 3.847, 21.567], [6.03, 3.305, 17.81], [2.57, 0.356, 23.155], [6.581, 5.758, 16.544], [5.047, 9.403, 19.772], [7.059, 7.306, 18.689], [1.922, 9.444, 16.243], [7.841, 9.905, 16.514], [1.422, 2.104, 23.577], [6.345, 3.852, 21.763], [2.226, 0.88, 16.625], [0.856, 3.952, 19.292], [5.24, 5.605, 22.045], [1.096, 3.852, 21.765], [6.684, 5.61, 23.568], [3.852, 2.49, 15.23], [7.895, 0.733, 18.518], [3.829, 7.357, 21.564], [6.344, 0.358, 21.763], [5.228, 2.106, 22.054], [0.925, 1.525, 15.229], [5.952, 1.313, 18.177], [5.369, 5.332, 19.856], [6.686, 9.103, 23.569], [2.396, 2.644, 19.153], [6.355, 7.356, 21.751], [8.591, 5.19, 19.116], [7.823, 0.357, 23.147], [3.92, 4.659, 17.364], [5.24, 9.106, 22.047], [10.241, 4.868, 15.802], [3.866, 2.107, 23.536], [2.076, 7.264, 19.784], [9.067, 3.846, 21.559], [6.819, 5.155, 18.515], [1.433, 5.608, 23.572], [10.355, 2.194, 19.892], [3.874, 9.108, 23.519], [5.039, 2.005, 19.859], [1.096, 0.359, 21.764], [3.815, 0.368, 21.569], [4.033, 3.85, 19.283], [3.944, 0.845, 17.68], [2.572, 3.852, 23.154], [9.117, 2.106, 23.527], [8.975, 3.357, 16.295], [1.107, 7.355, 21.755], [9.141, 6.596, 16.938], [9.08, 7.357, 21.554], [9.718, 0.333, 19.275], [5.321, 8.257, 18.28], [2.202, 9.143, 19.984], [1.432, 9.102, 23.571], [3.35, 5.46, 14.924], [8.517, 5.792, 14.744], [0.4, 4.954, 10.967], [1.664, 6.02, 13.449], [0.932, 0.548, 18.082], [3.076, 8.912, 15.058], [0.453, 4.428, 14.101], [4.549, 6.979, 13.697], [8.978, 1.798, 14.154], [7.203, 1.31, 16.061], [4.153, 7.775, 15.858], [3.574, 7.236, 18.323], [9.975, 9.154, 11.753], [6.005, 9.817, 17.231], [3.02, 0.472, 19.649], [7.498, 4.849, 13.63], [10.658, 8.35, 16.404], [1.056, 4.547, 17.331], [5.358, 8.376, 12.282], [5.065, 4.231, 15.55], [2.526, 5.148, 19.633], [7.465, 8.156, 15.575]]}, "run_times": ["melt and quench of 2 cells with the learned potential PET-MAD, 64 runs (164 atoms): 2,341 to 5,345 s each on 4 vCPUs (AMD EPYC, Intel Xeon).", "r²SCAN relaxation, 128 runs (164 atoms): 129 to 1,800 s each on 16 vCPUs (AMD EPYC, Intel Xeon).", "HSE06 single point, 4 runs (164 atoms): 453 to 1,175 s each on 16 vCPUs (AMD EPYC, Intel Xeon)."]}